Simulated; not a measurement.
{"formula": "Ba6RhPt", "space_group": "Amm2", "property": "orbital make-up of the electronic states", "method": {"name": "r²SCAN+rVV10, with Löwdin's projections of the states", "program": "our DFT code", "known_error": "In our tests on 61 crystals, our DFT code and VASP agreed within 0.05 eV on a centre and 1 point on a share nine times in ten, but another choice of orbitals often changes a share by 10 to 60% of itself, and typically moves a centre by 0.1 eV, or by 0.3 for an early metal's d and 0.7 for a metal's p."}, "notes": ["Our DFT code projects the states on free atoms' orbitals, made orthogonal by Löwdin's method, and our own script averages over energy, so counts and shares are approximate.", "The values leave out spin–orbit coupling.", "The remaining notes are on the crystal's structure and ground state.", "r²SCAN+rVV10 can give a metal moments that are too large, or that the real one lacks, and can choose the wrong order."], "caution": "Some of these results are doubtful; see the notes after them.", "structure": {"cell": {"a": 10.733, "b": 4.342, "c": 14.687}, "sites": [["Ba", "2a", 0, 0, 0], ["Ba", "2b", 0.5, 0, 0.1931], ["Ba", "4c", 0.1702, 0, 0.7491], ["Ba", "4c", 0.3241, 0, 0.4505], ["Rh", "2a", 0, 0, 0.3579], ["Pt", "2b", 0.5, 0, 0.8432]], "relaxed_in": "r²SCAN+rVV10", "starting_structure": "a calculated one from the Open Quantum Materials Database"}, "values": {"filled_shells": null, "shares_at_the_fermi_level_percent": null}, "ground_state": {"method": "r²SCAN+rVV10", "program": "our DFT code", "energy_above_hull_meV_per_atom": 51, "magnetic_order": "ferromagnetic"}, "notes_on_the_results": {"notes": ["A run for this analysis departs from the ground state's: a moment differs by 0.33 μB. So one of the two isn't converged, or they are in different states. For that reason its figures, which follow, don't count as the crystal's values. Filled states per atom, of the shells that this analysis covers, with their centre, and in brackets their mean energies around the 10% and the 90% mark: Ba 5p, 6.0 electrons at −14.20 eV (−14.63 to −13.88); Rh 4d, 9.0 electrons at −1.70 eV (−1.96 to −1.43); Pt 5d, 9.5 electrons at −2.84 eV (−3.06 to −2.71). Energies are from the Fermi level, and states are counted down to −12 eV, or −17 for Ba 5p. A shell may have gaps between its marks, and a little weight in a distant band can pull either one far out.", "A run for this analysis departs from the ground state's: a moment differs by 0.33 μB. So one of the two isn't converged, or they are in different states. For that reason its figures, which follow, don't count as the crystal's values. States at the Fermi level, per eV and per atom of each element: Ba 5d 0.740, Rh 4d 0.254 and Pt 5d 0.114. So the states there are 73% Ba 5d, 4% Rh 4d, 2% Pt 5d and 20% in other orbitals. The d shell of Ba is wide enough to take in part of its neighbours' states, so its share can be too high. All the states, of both spins, per eV and atom: 0.756 at the Fermi level. Below it they average 0.951 over 0.3 eV and 0.645 over 1.5 eV, and above it 0.663 and 1.261. Within 1.5 eV of the Fermi level, and averaged over about 0.1 eV, that density is highest (1.63) at +1.20 eV. It is lowest (0.16) at −1.20 eV.", "The remaining notes are on the crystal's structure and ground state.", "Another structure of this formula, one from Alexandria in space group R-3, lies 21 meV per atom below the crystal."]}, "run_times": {"this_property": ["Our DFT code, r²SCAN+rVV10 single point with density of states, 4 runs (8 atoms, 1,536-point k-mesh for the density of states, spin-polarised): from 5.1 min (324 k-points) to 8.2 min (845 k-points) on 16 vCPUs, summing to 26 min.", "Of these, the runs added for the analysis of the shells (methods run: r²SCAN+rVV10) used 3.8 vCPU-hours.", "Of these, the runs added for the analysis of the Fermi level (methods run: r²SCAN+rVV10) used 3.1 vCPU-hours.", "A calculation may also rest on runs that weren't added for it."]}}